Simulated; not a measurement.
{"formula": "Eu7Cl2F12", "space_group": "P-6", "property": "infrared spectrum", "method": {"name": "r²SCAN, from the harmonic vibrations at Γ and the Born charges, with those charges from Berry phases, and with the electronic permittivity in HSE06", "program": "dft", "known_error": "In our tests of r²SCAN on 200 measured infrared and Raman lines of 41 crystals, half of the frequencies were within 1.6% and nine in ten within 7%, soft ones worst, but no intensity was compared with a measurement; none of those tests was on a magnet."}, "notes": ["In our tests HSE06's electronic permittivity was 5% below the measured one in MnO, but 20 and 51% above it in two compounds of Eu.", "By symmetry, the optical modes are 12A′ + 6E″, seen in Raman spectra alone; 8A″, seen in infrared spectra alone; and 14E′, seen in both Raman and infrared spectra.", "Only a few kinds of bond are examined in naming a mode's motion, so it may also stretch others.", "The lines are at their harmonic, transverse frequencies. Stability away from Γ wasn't calculated. Intensities are areas, averaged over directions and for a mole of the formula as it's written. A relative one has the largest as 100, and is null where symmetry forbids the line. Brackets give the direction of the field that is absorbed. Only the main shares of the kinetic energy are given.", "The remaining notes are on the crystal's structure and ground state.", "r²SCAN can make the volume of a compound of divalent Eu 5% too small.", "r²SCAN puts europium's filled 4f states too high, so the real gap may be much wider than r²SCAN's.", "r²SCAN can choose the wrong magnetic order, or give one to a crystal that really has none."], "caution": "The crystal's structure or ground state is in some doubt; see the notes after the results.", "values": {"infrared_active_lines": 22, "strongest_line_cm-1": 220, "its_intensity_km_per_mol": 1060, "total_intensity_km_per_mol": 4393, "highest_polar_longitudinal_frequency_cm-1": 383, "lines": [{"frequency_cm-1": 47, "symmetry": "A″ (∥ c)", "relative_intensity": 0, "raman_active": false, "kinetic_energy": "Eu 97%"}, {"frequency_cm-1": 62, "symmetry": "E″", "relative_intensity": null, "raman_active": true, "kinetic_energy": "Eu 92%"}, {"frequency_cm-1": 69, "symmetry": "A′", "relative_intensity": null, "raman_active": true, "kinetic_energy": "Eu 88%"}, {"frequency_cm-1": 76, "symmetry": "E′ (⊥ c)", "relative_intensity": 1, "raman_active": true, "kinetic_energy": "Eu 89%"}, {"frequency_cm-1": 77, "symmetry": "E″", "relative_intensity": null, "raman_active": true, "kinetic_energy": "Eu 90%"}, {"frequency_cm-1": 82, "symmetry": "A′", "relative_intensity": null, "raman_active": true, "kinetic_energy": "Eu 90%"}, {"frequency_cm-1": 82, "symmetry": "A″ (∥ c)", "relative_intensity": 3, "raman_active": false, "kinetic_energy": "Eu 91%"}, {"frequency_cm-1": 89, "symmetry": "E′ (⊥ c)", "relative_intensity": 2, "raman_active": true, "kinetic_energy": "Eu 92%"}, {"frequency_cm-1": 118, "symmetry": "E′ (⊥ c)", "relative_intensity": 15, "raman_active": true, "kinetic_energy": "F 59%, Eu 34%", "motion": "stretches Eu–F"}, {"frequency_cm-1": 126, "symmetry": "A′", "relative_intensity": null, "raman_active": true, "kinetic_energy": "Eu 94%"}, {"frequency_cm-1": 133, "symmetry": "A′", "relative_intensity": null, "raman_active": true, "kinetic_energy": "Eu 92%"}, {"frequency_cm-1": 133, "symmetry": "E′ (⊥ c)", "relative_intensity": 0, "raman_active": true, "kinetic_energy": "Eu 85%"}, {"frequency_cm-1": 140, "symmetry": "E′ (⊥ c)", "relative_intensity": 37, "raman_active": true, "kinetic_energy": "Eu 41%, Cl 40%, F 19%"}, {"frequency_cm-1": 141, "symmetry": "A″ (∥ c)", "relative_intensity": 0, "raman_active": false, "kinetic_energy": "Cl 89%"}, {"frequency_cm-1": 149, "symmetry": "E′ (⊥ c)", "relative_intensity": 29, "raman_active": true, "kinetic_energy": "Cl 68%, Eu 19%"}, {"frequency_cm-1": 155, "symmetry": "A″ (∥ c)", "relative_intensity": 42, "raman_active": false, "kinetic_energy": "Cl 75%"}, {"frequency_cm-1": 160, "symmetry": "A″ (∥ c)", "relative_intensity": 35, "raman_active": false, "kinetic_energy": "F 70%, Cl 19%", "motion": "stretches Eu–F"}, {"frequency_cm-1": 161, "symmetry": "E′ (⊥ c)", "relative_intensity": 5, "raman_active": true, "kinetic_energy": "Cl 52%, Eu 28%, F 20%"}, {"frequency_cm-1": 164, "symmetry": "E″", "relative_intensity": null, "raman_active": true, "kinetic_energy": "F 95%", "motion": "stretches Eu–F"}, {"frequency_cm-1": 182, "symmetry": "A′", "relative_intensity": null, "raman_active": true, "kinetic_energy": "F 96%", "motion": "stretches Eu–F"}, {"frequency_cm-1": 214, "symmetry": "A′", "relative_intensity": null, "raman_active": true, "kinetic_energy": "F 92%", "motion": "stretches Eu–F"}, {"frequency_cm-1": 220, "symmetry": "E′ (⊥ c)", "relative_intensity": 100, "raman_active": true, "kinetic_energy": "F 90%", "motion": "stretches Eu–F"}, {"frequency_cm-1": 222, "symmetry": "E″", "relative_intensity": null, "raman_active": true, "kinetic_energy": "F 95%", "motion": "stretches Eu–F"}, {"frequency_cm-1": 228, "symmetry": "A′", "relative_intensity": null, "raman_active": true, "kinetic_energy": "F 91%", "motion": "stretches Eu–F"}, {"frequency_cm-1": 234, "symmetry": "A″ (∥ c)", "relative_intensity": 21, "raman_active": false, "kinetic_energy": "F 90%", "motion": "stretches Eu–F"}, {"frequency_cm-1": 245, "symmetry": "E′ (⊥ c)", "relative_intensity": 41, "raman_active": true, "kinetic_energy": "F 90%", "motion": "stretches Eu–F"}, {"frequency_cm-1": 252, "symmetry": "E′ (⊥ c)", "relative_intensity": 12, "raman_active": true, "kinetic_energy": "F 90%", "motion": "stretches Eu–F"}, {"frequency_cm-1": 260, "symmetry": "A′", "relative_intensity": null, "raman_active": true, "kinetic_energy": "F 96%", "motion": "stretches Eu–F"}, {"frequency_cm-1": 263, "symmetry": "E″", "relative_intensity": null, "raman_active": true, "kinetic_energy": "F 94%", "motion": "stretches Eu–F"}, {"frequency_cm-1": 265, "symmetry": "A″ (∥ c)", "relative_intensity": 28, "raman_active": false, "kinetic_energy": "F 94%", "motion": "stretches Eu–F"}, {"frequency_cm-1": 267, "symmetry": "A′", "relative_intensity": null, "raman_active": true, "kinetic_energy": "F 97%", "motion": "stretches Eu–F"}, {"frequency_cm-1": 282, "symmetry": "A′", "relative_intensity": null, "raman_active": true, "kinetic_energy": "F 99%", "motion": "stretches Eu–F"}, {"frequency_cm-1": 290, "symmetry": "E′ (⊥ c)", "relative_intensity": 9, "raman_active": true, "kinetic_energy": "F 95%", "motion": "stretches Eu–F"}, {"frequency_cm-1": 294, "symmetry": "A″ (∥ c)", "relative_intensity": 0, "raman_active": false, "kinetic_energy": "F 97%", "motion": "stretches Eu–F"}, {"frequency_cm-1": 297, "symmetry": "E″", "relative_intensity": null, "raman_active": true, "kinetic_energy": "F 98%", "motion": "stretches Eu–F"}, {"frequency_cm-1": 300, "symmetry": "E′ (⊥ c)", "relative_intensity": 11, "raman_active": true, "kinetic_energy": "F 94%", "motion": "stretches Eu–F"}, {"frequency_cm-1": 324, "symmetry": "E′ (⊥ c)", "relative_intensity": 3, "raman_active": true, "kinetic_energy": "F 94%", "motion": "stretches Eu–F"}, {"frequency_cm-1": 337, "symmetry": "A′", "relative_intensity": null, "raman_active": true, "kinetic_energy": "F 96%", "motion": "stretches Eu–F"}, {"frequency_cm-1": 348, "symmetry": "E′ (⊥ c)", "relative_intensity": 20, "raman_active": true, "kinetic_energy": "F 93%", "motion": "stretches Eu–F"}, {"frequency_cm-1": 370, "symmetry": "A′", "relative_intensity": null, "raman_active": true, "kinetic_energy": "F 97%", "motion": "stretches Eu–F"}]}, "structure": {"cell": {"a": 9.98, "c": 3.894}, "sites": [["Eu", "1a", 0, 0, 0], ["Eu", "3j", 0.4104, 0.1119, 0], ["Eu", "3k", 0.1148, 0.7119, 0.5], ["Cl", "1c", "1/3", "2/3", 0], ["Cl", "1f", "2/3", "1/3", 0.5], ["F", "3j", 0.1192, 0.2762, 0], ["F", "3j", 0.4303, 0.3688, 0], ["F", "3k", 0.0479, 0.4353, 0.5], ["F", "3k", 0.2153, 0.1203, 0.5]], "relaxed_in": "r²SCAN", "starting_structure": "a calculated one from the Materials Project"}, "ground_state": {"method": "r²SCAN", "program": "dft", "energy_above_hull_meV_per_atom": 0, "magnetic_order": "ferromagnetic", "kind_of_order_is_decided_in_this_method": false}, "notes_on_the_results": {"notes": ["The Born charges, as means over directions and each element's atoms, are 2.60 for Eu, −1.12 for Cl and −1.33 for F.", "The remaining notes are on the crystal's structure and ground state.", "The magnetic order is undecided, since the lowest states are too close to rank with confidence.", "The gap depends on the order: in r²SCAN and on the same k-points, another state, with a net moment of 7.0 μB per formula unit, has a gap that is 0.14 eV wider."]}, "run_times": {"this_property": ["r²SCAN finite-difference Γ-point phonons with their ground state (21 atoms, 128 k-points, spin-polarised): 15 min on 16 vCPUs (AMD EPYC).", "r²SCAN single point with Berry-phase polarisation, 34 runs (21 atoms, 160 k-points, spin-polarised): 21 s to 5.4 min each on 16 vCPUs, summing to 54 min.", "HSE06 single point (21 atoms, 54 k-points, spin-polarised): 3.7 min on 16 vCPUs (Intel Xeon).", "HSE06 DFPT permittivity and Born charges with their ground state (21 atoms, 54 k-points, further k-points of its own for the field's response, spin-polarised): 23 min on 32 vCPUs (Intel Xeon).", "Together these used 32 vCPU-hours."]}}